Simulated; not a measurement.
{"formula": "NaTl2In3I6", "space_group": "C2/m", "property": "Bader charges", "method": {"name": "r²SCAN+rVV10, with Bader's analysis of the density", "program": "our DFT code", "known_error": "In our tests on over 100 crystals, our DFT code's and VASP's mean charges of an element differed by 0.01 e in the median, and by about 0.3 e at most, in perchlorates, where our DFT code's match a calculation with all the electrons."}, "notes": ["Sites are numbered by element in the order of the structure's list, and are given only where an element's atoms differ by 0.05 e or more.", "A Bader charge is not an oxidation state: in a salt it's usually smaller, and in an alloy it also counts how the atoms share the space.", "Our own script averages the atoms' charges, and gives any maximum of the density on a bond between two like atoms of a non-metal or metalloid to those atoms.", "The values leave out spin–orbit coupling.", "The remaining notes are on the crystal's structure and ground state.", "Without spin–orbit coupling, the gap in r²SCAN+rVV10 of a halide of Tl or Pb is typically about 10% too narrow.", "With spin–orbit coupling a gap in r²SCAN+rVV10 is usually too narrow, so it needn't be nearer the real one than the gap without."], "caution": "The crystal's structure or ground state is in some doubt; see the notes after the results.", "structure": {"cell": {"a": 21.437, "b": 4.956, "c": 9.395, "beta": 113.9}, "sites": [["Na", "2a", 0, 0, 0], ["Tl", "4i", 0.3279, 0, 0.5872], ["In", "2c", 0, 0, 0.5], ["In", "4i", 0.3212, 0, 0.0707], ["I", "4i", 0.1547, 0, 0.1511], ["I", "4i", 0.1696, 0, 0.6679], ["I", "4i", 0.494, 0, 0.2312]], "relaxed_in": "r²SCAN+rVV10", "starting_structure": "a calculated one from the Alexandria database"}, "values": {"mean_charges_e": {"Na": 0.86, "Tl": 0.58, "In": 0.63, "I": -0.65}, "charges_of_unlike_sites_e": {"I1": -0.65, "I2": -0.61, "I3": -0.69}, "mean_basin_volumes_Å3": {"Na": 10.4, "Tl": 32.0, "In": 30.4, "I": 48.4}}, "ground_state": {"method": "r²SCAN+rVV10", "program": "our DFT code", "energy_above_hull_meV_per_atom": 36, "magnetic_order": "none"}, "notes_on_the_results": {"notes": ["The remaining notes are on the crystal's structure and ground state.", "The crystal's relaxation moved far from the starting structure."]}, "run_times": {"this_property": ["Our DFT code, r²SCAN+rVV10 single point with Bader charges (12 atoms, 80 k-points): 25 s on 16 vCPUs (Intel Xeon)."]}}